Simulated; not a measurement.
{"formula": "Ba2SrIrO6", "space_group": "C2/m", "property": "surface energy and band edges", "of": {"face": "(0 0 1)", "terminations": ["O, with Ba at 0.20 Å beneath it as cut", "Sr, with O at 1.09 Å beneath it as cut"]}, "method": {"name": "r²SCAN on a slab", "program": "dft"}, "notes": ["Those differ slightly, which adds to the error of any difference between the runs, and can by itself fail a check.", "The cut breaks 19.2 Ba–O (2.73 to 3.32 Å) and 9.6 Sr–O (2.40 Å) bonds per nm², for the two new faces together.", "The slab's two sides differ, so its energy and stress are their means, and any pair of numbers is in the order of the terminations.", "The slab is bare and stoichiometric. A learned potential (PET-OMat) chose its cut.", "The values leave out spin–orbit coupling.", "The remaining notes are on the crystal's structure and ground state.", "The magnetic orders were compared without spin–orbit coupling, which is strong on Ir, and can change which is lowest.", "r²SCAN can choose the wrong magnetic order, or give one to a crystal that really has none."], "caution": "Some of these results are doubtful; see the notes after them.", "structure": {"cell": {"a": 10.417, "b": 6.01, "c": 6.116, "beta": 125.07}, "sites": [["Ba", "4i", 0.247, 0, 0.7421], ["Sr", "2a", 0, 0, 0], ["Ir", "2d", 0, 0.5, 0.5], ["O", "4i", 0.2787, 0, 0.2177], ["O", "8j", 0.0336, 0.2737, 0.3139]], "relaxed_in": "r²SCAN", "starting_structure": "a measured one from the Crystallography Open Database", "slab": {"atoms": 80, "thickness_A": 20.0, "surface_cell": {"a": 6.01, "b": 10.42, "gamma": 90.0}}}, "values": {"mean_surface_energy_J_per_m2": null, "ionisation_energy_eV": null, "electron_affinity_eV": null}, "ground_state": {"method": "r²SCAN", "program": "dft", "energy_above_hull_meV_per_atom": 0, "magnetic_order": "antiferromagnetic"}, "notes_on_the_results": {"notes": ["As cut, the slab has an electric field inside, from a polar cut or from charge that passes between its sides, and it wasn't relaxed. Another termination of this face needn't have one. Such a field tilts a slab's levels, and makes its energy depend on its thickness. So its figures are unreliable, and none is given as a value.", "The remaining notes are on the crystal's structure and ground state.", "The crystal's relaxation began in space group R-3m with 10 atoms in the primitive cell, and didn't keep that symmetry.", "Without a U, the gap in r²SCAN of a compound with moments on an open d shell can be several times too narrow."], "on_the_method": {"known_error": "None applies, since it gives no value."}}, "run_times": {"this_property": ["The learned potential PET-OMat, first guess at the structure, which DFT may not use (20 atoms): 9 s on 4 vCPUs (Intel Xeon).", "The learned potential PET-OMat, screening and relaxations of candidate slabs, 3 runs (at most 96 atoms): from 91 s (1 face) to 4.9 min (12 faces) on 16 vCPUs (Intel Xeon), summing to 8.0 min.", "r²SCAN single point, 17 runs (spin-polarised): from 15 s (20 atoms, 128 k-points) to 9.2 min (80 atoms, 54 k-points, cell with vacuum) on 16 vCPUs (AMD EPYC), summing to 37 min.", "r²SCAN single point (100 atoms, 54 k-points, spin-polarised, cell with vacuum): 7.6 min on 32 vCPUs (AMD EPYC).", "r²SCAN relaxation in a fixed cell, 6 runs (spin-polarised, cell with vacuum): from 1.8 min (60 atoms, 9 k-points, 5 steps) to 6.4 min (100 atoms, 12 k-points, 8 steps) on 16 vCPUs (AMD EPYC), summing to 25 min.", "r²SCAN single point with band energies, 4 runs (spin-polarised): from 11 s (20 atoms, 75 k-points, bands at 1 k-point) to 14 min (100 atoms, 16 k-points, bands at 20 k-points, cell with vacuum) on 16 vCPUs (AMD EPYC), summing to 25 min.", "r²SCAN single point with band energies (20 atoms, 24 k-points, bands at 1 k-point, spin-polarised): 13 s on 4 vCPUs (AMD EPYC).", "HSE06 single point with band energies (20 atoms, 24 k-points, bands at 3 k-points, spin-polarised): 35 s on 16 vCPUs (AMD EPYC).", "HSE06 single point, unfinished, 3 runs (60 atoms, spin-polarised, cell with vacuum): from 5.0 h (4 k-points) to 5.0 h (6 k-points) on 16 vCPUs (AMD EPYC), summing to 15 h.", "r²SCAN single point (80 atoms, 15 k-points, spin-polarised, cell with vacuum): 26 min on 16 vCPUs (AMD EPYC).", "Together these used 276 vCPU-hours.", "These runs were for 5 cuts of its faces together."]}}